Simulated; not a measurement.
{"title": "Selective deposition: a molecule's loss from a full layer of SiMe₃(NMe₂) [(dimethylamino)trimethylsilane] on amorphous SiO₂ with 4.1 OH per nm², by H₂O [water]", "notation": "A star marks what is bound to the surface. Where an atom or a bond is called the face's, it may be the layer's.", "scope": "Only a few sorts of loss were searched, and “the by-product” is whatever leaves the layer. No other isomer of what leaves was searched.", "series": [{"series": "Selective deposition: a molecule's loss from a layer of SiMe₃(NMe₂) [(dimethylamino)trimethylsilane] on each surface, by H₂O [water]", "what_changes": "the surface"}, {"series": "Selective deposition: a molecule's loss from a layer of each inhibitor on amorphous SiO₂ with 4.1 OH per nm², by H₂O [water]", "what_changes": "the inhibitor"}, {"series": "Selective deposition: a molecule's loss from a layer of SiMe₃(NMe₂) [(dimethylamino)trimethylsilane] on amorphous SiO₂ with 4.1 OH per nm², by each co-reactant", "what_changes": "the co-reactant"}], "method": {"slab": "The slab was cut from a glass that the learned potential PET-MAD-S 1.6 quenched from the melt, and that r²SCAN+rVV10 relaxed to zero stress. Its lower part is held, and the cut bonds there are capped with H or OH. That potential chose which silanols to condense, and annealed the top, and r²SCAN+rVV10 then chose among several forms. It carries a layer of SiC₃H₉ from SiMe₃(NMe₂), held by Si–O bonds, in place of some of the face's H (SiMe₃(NMe₂) + H* → SiC₃H₉* + C₂H₇N), with 4 in the cell, or 2.8 per nm². Learned potentials proposed that packing, and it's full by our own criterion. For each sort of loss up to three molecules were tried, from the half that the potential finds better held (or the nearest pairs, for a disulfide), and the easiest is given. A weaker one may go sooner, and the last ones later. For this record DFT relaxed all but the 34 held atoms of the slab's 149 (Si₃₃C₁₂H₄₄O₆₀), in a periodic cell of 12.05 by 12.04 Å at 91° (1.45 nm²) that is 30 Å high.", "dft": "Plane-wave PAW DFT, with a cutoff of 540 eV (around which the plane waves fade out), the Γ point alone, Gaussian smearing of 0.01 eV and a dipole correction. Each gas is one molecule in a box, at the same cutoff. Structures were converged on r²SCAN+rVV10's own forces, to 0.03 eV/Å unless a doubt says otherwise, by our optimiser, in which a learned potential only chooses the next point. Each energy is then a single point with a search for lower electronic states, magnetic ones included. The values in HSE06-D3(BJ), optB88-vdW, rev-vdW-DF2 and ωB97M-V are such single points on r²SCAN+rVV10's structures, and not those methods' own minima or saddles.", "search_for_poses": "The bound state is the lowest unreacted one that the searches for reactions met, so only places near the reacting sites were tried.", "search_for_reactions": "The sorts of reaction were chosen by rule, from the molecule's groups and the face's sites. Each was searched with the potential PET-MAD (PET-MAD-S 1.6, learned from r²SCAN without spin), with D3(BJ) added, from many docked starts at a few sites of each kind, by climbing from half-made bonds and by driving them. DFT followed the likeliest paths of the likeliest sorts, going by their tops and by how firmly their products are held. A product is its own path's, and a lower one may lie at another site. A saddle has a negative curvature in DFT, and was followed down on both sides. No barrier was searched for between the gas, the bound state and a path's own start. A lower path, or another reaction altogether, may exist.", "warnings": "The optimiser's points go through the program's interface for dynamics, which can warn of a trajectory's energy whenever the search jumps to an unrelated structure. A real change of electronic state at a given structure shows against its single point, and is then listed as a doubt.", "states": "All of these are r²SCAN+rVV10's, unless a key names another method. An atom's number is its place in the cell, and a bonded neighbour is any atom within about 1.3 times the sum of the covalent radii, which at a saddle can be a mere contact. Energies count from the surface before the step, with any arriving gas far away. An imaginary wavenumber is from DFT's curvature along a direction that the optimiser's model gave, so its size is a lower limit. A slab's gap and edges are those of the whole thin slab at its k-points, surface states and underside included, so they aren't the material's own. Where a molecule has no bound empty level, its LUMO is a state of its box. The dipole is the whole cell's, and is positive where its positive end is on top. Lists of vibrations hold the other atoms still, and so can give a smaller imaginary one. Positions are those of the molecule and the atoms that hold it, with the vacuum along +z."}, "known_errors": ["This method's transition states missed our check against measurements: r²SCAN+rVV10 put 18 of 19, mostly of small molecules on silicon and metals, lower against the gas than experiments do, and was off by 0.38 eV on average (76% of their mean size, or 3.7 decades in a rate at 250 °C), and rev-vdW-DF2 by 0.30 eV (59%). A second check judged r²SCAN+rVV10's mean errors by pass marks that we fixed beforehand. Its measurements are mostly of small molecules, and its desorptions mostly of weakly bound ones, near 200 K. The 55 free-energy barriers to desorption from metals were 22% off, mostly too high, which passes, but is no better than guessing one value for all (rev-vdW-DF2 was 30% off, mostly too low, and misses). Without Au and Ag r²SCAN+rVV10's error is 32%, which would miss. The 31 on bare oxides and graphite were 18% off, which passes (rev-vdW-DF2 was 29% off, and misses). The 20 prefactors of desorption were 1.5 decades off, mostly too high, which only just passes, but is no better than guessing one value for all. The 16 free-energy barriers to a first reaction on metals were 26% off, mostly too low, which misses (rev-vdW-DF2 was 26% off, mostly too low, and misses). The 14 free-energy barriers to a layer's decomposition on metals were 51% off, mostly too high, which misses, and is no better than guessing one value for all (rev-vdW-DF2 was 50% off, and misses). The worst was four times too high, in a perfect layer that left its fragments no free site, and 3 more layers gave no value. The 10 chances that a precursor reacts at a collision were 4.2 decades off, too high in 8, which misses, and is no better than guessing one value for all (rev-vdW-DF2 was 4.0 decades off, too high in 8, and misses). About half of those references are our estimates from the dose that saturates a face, whereas the calculation is for its best site. The 12 chances that H₂ or CH₄ reacts at a collision with a metal were 1.6 decades off, too high in 12, which passes (rev-vdW-DF2 was 1.0 decades off, too high in 10, and passes). The 43 full layers' densities were 27% off, which misses. On metals the outcome was right for 42 of 43 molecules that react on heating, and 18 of 27 that leave whole, which misses. Another 5 of its slowest cases hadn't ended. No rate was checked for a precursor of Mo, Ru or Hf, on a native oxide, or for any precursor on a layer.", "Outside the rates, energies are electronic ones, extrapolated to no smearing, with no zero-point, thermal or entropy terms and no spin–orbit coupling. They hold for this slab and coverage, and the slab's size wasn't varied for this case.", "The layer is one small, perfect patch, and its neighbours' rearranging adds noise to every energy. A molecule beside a gap, a step or an earlier loss may go much sooner. One that has made further bonds to the face or to its neighbours, which this layer leaves out, may go much later.", "These are calculated steps on ideal slabs, and no forecast of whether or where a film grows, even where the methods agree. A rule that we built on such steps called 22 of 50 published cases of selective deposition rightly (44%), where always saying “no selectivity” gets 25.", "The SiO₂ slab isn't in its lowest form. The values here count from the slab as it was prepared, unless they say otherwise."], "doubts": ["This is one patch of 1.5 nm² of one glass, whose sites differ from each other and from other patches'. It has strained small rings, and hollows about 5 Å deep.", "Some of these results are doubtful; see the notes after them."], "binding": {"value": {"quantity": "adsorption energy, which is negative where it binds. With its sign turned it's the barrier to desorption, if none lies in the way of adsorption", "eV": {"r²SCAN+rVV10": -0.58, "HSE06-D3(BJ)": -0.5, "optB88-vdW": -0.57, "rev-vdW-DF2": -0.48, "ωB97M-V": -0.54}, "agreement": "The slab's 5 methods with dispersion agree on the sign, and span 0.10 eV, or 17% of r²SCAN+rVV10's value."}, "held_by": "1 hydrogen bond between its O and the face's H and 1 hydrogen bond between its H and the face's O", "shortest_distances_Å": {"its O to the face's H": 1.8, "its H to the face's O": 1.96}, "states": {"the surface alone": {"bonded_neighbours_Å": {"O89": "Si62 1.64, Si75 1.64", "H93": "O92 0.96"}, "bader_charges_e": {"O89": -1.68, "H93": 0.61}, "gap_eV": {"r²SCAN+rVV10": 5.71, "HSE06-D3(BJ)": 6.6}, "band_edges_from_the_vacuum_eV": {"r²SCAN+rVV10": {"highest_filled": -6.93, "lowest_empty": -1.22}, "HSE06-D3(BJ)": {"highest_filled": -7.57, "lowest_empty": -0.97}}, "dipole_e_Å": 0.06}, "the free molecule": {"bonded_neighbours_Å": {"O150": "H151 0.96, H152 0.96", "H152": "O150 0.96"}, "bader_charges_e": {"O150": -1.13, "H152": 0.57}, "homo_lumo_gap_eV": {"r²SCAN+rVV10": 7.22, "HSE06-D3(BJ)": 7.97}}, "the bound molecule": {"bonded_neighbours_Å": {"O89": "Si62 1.65, Si75 1.66", "H93": "O92 0.98", "O150": "H151 0.96, H152 0.97", "H152": "O150 0.97"}, "bader_charges_e": {"O89": -1.68, "H93": 0.66, "O150": -1.19, "H152": 0.62, "sum over the atoms from the gas": 0.01}, "gap_eV": {"r²SCAN+rVV10": 5.62, "HSE06-D3(BJ)": 6.51}, "dipole_e_Å": 0.12}}, "vibrations": {"method": "r²SCAN+rVV10, harmonic, with imaginary wavenumbers written as negative", "moving_atoms": "H3O2", "zero_point_energy_less_the_reactants_eV": 0.08, "wavenumbers_per_cm": [3836, 3663, 3412, 1653, 957, 851, 671, 579, 497, 364, 321, 205, 163, 100, 97]}, "positions_Å": "Si62 1.18 6.11 12.75; Si75 1.12 8.50 14.33; O89 1.94 7.19 13.72; O92 7.16 6.61 15.44; H93 6.31 6.85 15.03; O150 4.52 7.06 15.03; H151 4.26 6.39 15.68; H152 3.78 7.09 14.41"}, "reactions": [{"sort": "the group's removal with the co-reactant", "equation": "C₃H₉Si* + H₂O → C₃H₁₀OSi + H*", "reacting_bonds": {"where_the_path's_search_began": "with its hydrogen going to an O atom bonded to two Si, for the first molecule that was tried", "bonds_to_form": ["Si98–O150", "H151–O91"], "bonds_to_break": ["O150–H151", "Si98–O91"]}, "outcome": "One saddle was found on the path.", "values": [{"quantity": "barrier, from the bound molecule to the highest saddle", "eV": {"HSE06-D3(BJ)": 1.77, "rev-vdW-DF2": 1.63, "ωB97M-V": 1.76}}, {"quantity": "energy of the highest saddle, from the reactants apart", "eV": {"HSE06-D3(BJ)": 1.27, "rev-vdW-DF2": 1.15, "ωB97M-V": 1.22}}, {"quantity": "reaction energy with all the products on the surface, from the reactants apart", "eV": {"HSE06-D3(BJ)": -0.1, "optB88-vdW": -0.18, "rev-vdW-DF2": -0.17, "ωB97M-V": -0.12}}, {"quantity": "reaction energy with the by-product in the gas, from the reactants apart", "eV": {"HSE06-D3(BJ)": 0.46, "optB88-vdW": 0.51, "rev-vdW-DF2": 0.29, "ωB97M-V": 0.45}}, {"quantity": "desorption energy of the by-product, which includes the surface's relaxation afterwards, with no barrier searched for", "eV": {"r²SCAN+rVV10": 0.53, "HSE06-D3(BJ)": 0.55, "optB88-vdW": 0.69, "rev-vdW-DF2": 0.46, "ωB97M-V": 0.57}, "agreement": "The slab's 5 methods with dispersion agree on the sign, and span 0.23 eV, or 43% of r²SCAN+rVV10's value."}], "states": [{"state": "the path's start", "is": "a minimum", "energy_eV": -0.28, "lengths_Å": {"Si98–O150": 5.45, "H151–O91": 4.3, "O150–H151": 0.96, "Si98–O91": 1.66}}, {"state": "the saddle", "is": "a saddle", "lengths_Å": {"Si98–O150": 1.89, "H151–O91": 1.51, "O150–H151": 1.02, "Si98–O91": 2.03}, "angles_deg": {"H151–O150–Si98": 91, "O91–Si98–O150": 70, "O150–H151–O91": 124, "Si98–O91–H151": 74}, "imaginary_wavenumber_per_cm": 215, "bonded_neighbours_Å": {"O91": "Si71 1.58, Si98 2.03", "Si98": "C99 1.85, C103 1.87, C107 1.91, O150 1.89, O91 2.03", "O150": "H152 0.97, H151 1.02, Si98 1.89", "H151": "O150 1.02"}, "bader_charges_e": {"O91": -1.62, "Si98": 3.03, "O150": -1.32, "H151": 0.66}, "gap_eV": {"r²SCAN+rVV10": 5.18, "HSE06-D3(BJ)": 6.0}, "dipole_e_Å": 0.24}, {"state": "the path's end", "is": "a minimum", "lengths_Å": {"Si98–O150": 1.69, "H151–O91": 0.97, "O150–H151": 1.77, "Si98–O91": 3.28}, "bonded_neighbours_Å": {"O91": "H151 0.97, Si71 1.59", "Si98": "O150 1.69, C99 1.85, C103 1.86, C107 1.87", "O150": "H152 0.96, Si98 1.69", "H151": "O91 0.97"}, "bader_charges_e": {"O91": -1.51, "Si98": 3.04, "O150": -1.42, "H151": 0.66}, "gap_eV": {"r²SCAN+rVV10": 5.74, "HSE06-D3(BJ)": 6.6}}, {"state": "the surface after the step", "is": "a minimum", "lengths_Å": {"H151–O91": 0.96}, "bonded_neighbours_Å": {"O91": "H151 0.96, Si71 1.62", "H151": "O91 0.96"}, "bader_charges_e": {"O91": -1.45, "H151": 0.61}, "gap_eV": {"r²SCAN+rVV10": 5.68, "HSE06-D3(BJ)": 6.56}, "band_edges_from_the_vacuum_eV": {"r²SCAN+rVV10": {"highest_filled": -6.89, "lowest_empty": -1.2}, "HSE06-D3(BJ)": {"highest_filled": -7.53, "lowest_empty": -0.97}}, "dipole_e_Å": 0.08}, {"state": "the leaving gas", "is": "a molecule of SiC₃H₁₀O", "lengths_Å": {"Si98–O150": 1.66}, "bonded_neighbours_Å": {"Si98": "O150 1.66, C99 1.86, C103 1.87, C107 1.87", "O150": "H152 0.96, Si98 1.66"}, "bader_charges_e": {"Si98": 3.05, "O150": -1.43}, "homo_lumo_gap_eV": {"r²SCAN+rVV10": 6.59, "HSE06-D3(BJ)": 6.97}}], "vibrations_at_its_top": {"method": "r²SCAN+rVV10, harmonic, with imaginary wavenumbers written as negative", "moving_atoms": "C3H11O2Si", "zero_point_energy_less_the_reactants_eV": 0.07, "wavenumbers_per_cm": [3771, 3143, 3130, 3104, 3099, 3085, 3079, 3030, 3027, 3002, 2809, 1467, 1458, 1450, 1444, 1437, 1436, 1422, 1273, 1268, 1261, 1007, 885, 873, 854, 821, 804, 740, 716, 697, 670, 655, 618, 493, 418, 379, 329, 293, 277, 257, 249, 217, 202, 189, 162, 134, 107, 92, 67, 61, -206]}, "positions_Å": {"the saddle": "Si71 10.24 0.74 14.55; O91 11.00 0.87 15.94; Si98 12.60 0.48 17.11; C99 12.21 -1.34 17.05; H100 11.78 -1.66 16.10; H101 13.10 -1.92 17.27; H102 11.47 -1.57 17.83; C103 13.64 1.27 15.78; H104 13.45 0.74 14.84; H105 14.71 1.24 15.99; H106 13.34 2.31 15.60; C107 13.72 0.54 18.65; H108 14.65 0.01 18.45; H109 13.24 0.04 19.51; H110 13.99 1.55 18.97; O150 11.32 1.49 18.08; H151 10.76 1.61 17.23; H152 11.63 2.33 18.44", "the surface after the step": "Si71 10.19 0.74 14.48; O91 11.09 0.73 15.82; H151 10.96 1.45 16.45"}}], "rates": {"about": "Rates are by transition-state theory, from each named method's energies on r²SCAN+rVV10's structures, with a value for each temperature. The spread is the range of the methods' logarithms. rev-vdW-DF2 and optB88-vdW are close kin, so their agreement shows little. Gases are ideal, with their translation, rigid rotation, symmetry number and spin. Calculated vibrations are r²SCAN+rVV10's harmonic ones, of the whole molecule and of the surface's light atoms that it engages. A small imaginary one counts as real, and any under 50 cm⁻¹ is raised to that. Every site is taken to cover 0.2 nm², to match the calculated one, to ignore its neighbours and to trap each molecule that strikes it while it's empty. Desorption follows from that by detailed balance. “At once” marks a constant over kT/h, about 10¹³ s⁻¹, where this theory fails and no spread is given. A reaction's rate is how fast an unreacted site is converted for good, if that were its only reaction. A layer's group that leaves as a molecule counts as lost only once it's in the gas. The rate includes the wait for a molecule, so it can't exceed the collisions, and methods that all reach that limit may still differ on the barrier. Tunnelling, other conformers and a weakly bound molecule's free gliding are left out, so the spread isn't the whole error. These are single steps on an ideal face, and not rates of growth.", "celsius": [150, 250, 350, 450], "gas_pressure_Pa": 10, "log10_collisions_with_a_site_per_second": [4.8, 4.7, 4.7, 4.7], "the_whole_molecule": {"vibrations": "calculated", "entropy_of_adsorption_J_per_mol_K_at_250_C_and_1_bar": -130, "desorption": {"log10_prefactor_per_second_at_250_C": 15.3, "arrhenius_activation_energy_eV_at_250_C": {"r²SCAN+rVV10": 0.47, "rev-vdW-DF2": 0.38, "optB88-vdW": 0.46, "HSE06-D3(BJ)": 0.39, "ωB97M-V": 0.44}, "log10_rate_constant_per_second": {"r²SCAN+rVV10": [9.7, 10.8, 11.5, 12.0], "rev-vdW-DF2": [10.8, 11.7, 12.3, 12.6], "optB88-vdW": [9.8, 10.9, 11.6, 12.1], "HSE06-D3(BJ)": [10.7, 11.6, 12.2, 12.6], "ωB97M-V": [10.1, 11.1, 11.8, 12.2], "spread": [1.1, 0.9, 0.8, 0.6]}}, "log10_share_of_sites_taken_if_it_did_not_react": {"r²SCAN+rVV10": [-4.9, -6.1, -6.8, -7.3], "rev-vdW-DF2": [-6.0, -6.9, -7.6, -8.0], "optB88-vdW": [-5.0, -6.2, -6.9, -7.4], "HSE06-D3(BJ)": [-5.9, -6.8, -7.5, -7.9], "ωB97M-V": [-5.3, -6.4, -7.1, -7.6], "spread": [1.1, 0.8, 0.8, 0.7]}}, "reactions": [{"equation": "C₃H₉Si* + H₂O → C₃H₁₀OSi + H*", "vibrations": "calculated", "over_its_transition_state_from_the_bound_molecule": {"log10_prefactor_per_second_at_250_C": 11.5, "arrhenius_activation_energy_eV_at_250_C": {"r²SCAN+rVV10": 1.67, "rev-vdW-DF2": 1.59, "optB88-vdW": 1.67, "HSE06-D3(BJ)": 1.73, "ωB97M-V": 1.72}, "log10_rate_constant_per_second": {"rev-vdW-DF2": [-3.8, 0.4], "optB88-vdW": [-0.1], "HSE06-D3(BJ)": [-9.1, -5.2, -2.5], "ωB97M-V": [-9.1, -5.1, -2.5, -0.5]}}, "log10_reverse_rate_constant_per_second": {"rev-vdW-DF2": [-4.2, -1.2, 0.8, 2.2], "optB88-vdW": [-4.3, -1.3, 0.7, 2.2], "HSE06-D3(BJ)": [-4.9, -1.8, 0.3, 1.9], "ωB97M-V": [-1.5, 0.5]}, "desorption_of_its_by_product": {"log10_rate_constant_per_second": {"r²SCAN+rVV10": [12.5, "at once", "at once", "at once"], "rev-vdW-DF2": ["at once", "at once", "at once", "at once"], "optB88-vdW": [10.5, 11.9, 12.8, "at once"], "HSE06-D3(BJ)": ["at once", "at once", "at once"], "ωB97M-V": [12.0, "at once", "at once", "at once"]}}, "log10_chance_that_a_colliding_molecule_reacts_before_it_leaves": {"rev-vdW-DF2": [-18.3, -15.5, -12.3], "optB88-vdW": [-18.2, -15.5], "HSE06-D3(BJ)": [-19.8, -16.7, -14.7, -13.1], "ωB97M-V": [-19.2, -16.3, -14.3, -12.8]}, "log10_rate_per_site_per_second": {"rev-vdW-DF2": [-13.5, -10.8, -7.6], "optB88-vdW": [-7.6], "HSE06-D3(BJ)": [-15.0, -12.0, -10.0, -8.5], "ωB97M-V": [-14.4, -11.5, -9.6, -8.1]}}]}, "notes_on_the_results": {"doubts": ["The layer is crowded, in that its weakest molecule gains 0.4 eV less than a lone one in r²SCAN+rVV10. Any one molecule's loss can relieve that, so a fast loss may only thin the layer."]}, "run_times": ["r²SCAN+rVV10 relaxation, with the learned potential PET-MAD choosing the steps, 5 runs (137 to 152 atoms): 51 to 277 s each on 16 vCPUs (AMD EPYC).", "r²SCAN+rVV10 single point, with a search for lower electronic states, 8 runs (137 to 152 atoms): 57 to 94 s each on 16 vCPUs (AMD EPYC).", "r²SCAN+rVV10 relaxation of a molecule in the DFT code, with the learned potential PET-MAD choosing the steps, 2 runs (3 to 15 atoms): 14 to 42 s each on 8 vCPUs (AMD EPYC).", "r²SCAN+rVV10 single point of a molecule in the DFT code, with a search for lower electronic states, 2 runs (3 to 15 atoms): 15 to 48 s each on 8 vCPUs (AMD EPYC).", "search for the step's paths with the learned potential PET-MAD and D3(BJ) (152 atoms): 3,214 s on 32 vCPUs (AMD EPYC).", "r²SCAN+rVV10 search for saddles and their ends in the DFT code, with the learned potential PET-MAD choosing the steps (152 atoms): 1,367 s on 16 vCPUs (AMD EPYC).", "anneals by molecular dynamics, and relaxations with a learned potential, and not DFT (137 atoms): 19 s on one shared H100.", "rev-vdW-DF2 single point of a molecule in the DFT code, with a search for lower electronic states, 2 runs (3 to 15 atoms): 9 to 42 s each on 8 vCPUs (AMD EPYC).", "optB88-vdW single point of a molecule in the DFT code, with a search for lower electronic states, 2 runs (3 to 15 atoms): 16 to 41 s each on 8 vCPUs (AMD EPYC).", "HSE06-D3(BJ) single point of a molecule in the DFT code, with a search for lower electronic states, 2 runs (3 to 15 atoms): 10 to 51 s each on 8 vCPUs (AMD EPYC).", "ωB97M-V single point of a molecule in the DFT code, with a search for lower electronic states, 2 runs (3 to 15 atoms): 44 to 112 s each on 8 vCPUs (AMD EPYC).", "rev-vdW-DF2 single point, with a search for lower electronic states (149 atoms): 51 s on 16 vCPUs (AMD EPYC).", "optB88-vdW single point, with a search for lower electronic states (149 atoms): 56 s on 16 vCPUs (AMD EPYC).", "HSE06-D3(BJ) single point, with a search for lower electronic states (149 atoms): 14 s on one H200.", "ωB97M-V single point, with a search for lower electronic states (149 atoms): 33 s on one H200.", "rev-vdW-DF2 single points on 4 structures in the DFT code, with a search for lower electronic states (152 atoms): 202 s on 16 vCPUs (AMD EPYC).", "optB88-vdW single points on 4 structures in the DFT code, with a search for lower electronic states (152 atoms): 219 s on 16 vCPUs (AMD EPYC).", "HSE06-D3(BJ) single points on 4 structures in the DFT code, with a search for lower electronic states (152 atoms): 51 s on one H200.", "ωB97M-V single points on 4 structures in the DFT code, with a search for lower electronic states (152 atoms): 114 s on one H200.", "r²SCAN+rVV10 force constants by finite differences in the DFT code, 8 runs (137 to 152 atoms): 169 to 1,222 s each on 16 vCPUs (AMD EPYC, Intel Xeon).", "r²SCAN+rVV10 force constants by finite differences in the DFT code, 2 runs (3 to 15 atoms): 57 to 689 s each on 8 vCPUs (AMD EPYC)."]}